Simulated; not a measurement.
{"formula": "Pb2ZrTiO6", "space_group": "P4mm", "property": "spin–orbit splittings at the band edges", "method": {"name": "r²SCAN with spin–orbit coupling", "program": "dft", "known_error": "In our tests on 11 semiconductors with no atom heavier than tellurium, r²SCAN's split-off energies were typically 5% under the measured ones (in Carrier and Wei, arXiv:cond-mat/0403409), while its gaps are usually too narrow, and its spin splittings have had only one test against measurement (Sakano et al., arXiv:1205.3005)."}, "notes": ["The bands, and so the gap, were made self-consistent with spin–orbit coupling, with no atom moved.", "Coordinates of k are in the reciprocal axes of the conventional cell.", "The remaining notes are on the crystal's structure and ground state.", "The gap in r²SCAN is typically 20 to 30% too narrow, by our tests."], "structure": {"cell": {"a": 3.999, "c": 8.565}, "sites": [["Pb", "1a", 0, 0, 0], ["Pb", "1a", 0, 0, 0.4698], ["Zr", "1b", 0.5, 0.5, 0.711], ["Ti", "1b", 0.5, 0.5, 0.2056], ["O", "1b", 0.5, 0.5, 0.4109], ["O", "1b", 0.5, 0.5, 0.9393], ["O", "2c", 0.5, 0, 0.1733], ["O", "2c", 0.5, 0, 0.6519]], "relaxed_in": "r²SCAN", "starting_structure": "a calculated one from the Materials Project"}, "values": {"r²SCAN_gap_without_the_coupling_eV": 2.09, "r²SCAN_gap_with_the_coupling_eV": 2.07, "valence_top_at": "near k = (0.49, 0, 0)", "conduction_bottom_at": "Γ", "valence_spin_splitting_meV": 13, "valence_spin_splitting_coefficient_α_eV_Å": 0.39, "conduction_spin_splitting_meV": 0, "conduction_spin_splitting_coefficient_α_eV_Å": "under 0.05"}, "ground_state": {"method": "r²SCAN", "program": "dft", "energy_above_hull_meV_per_atom": 37, "magnetic_order": "none"}, "notes_on_the_results": {"notes": ["Without the coupling, neither edge is a threefold level that lies clear of the other bands, so no split-off energy is given.", "Spins at the valence edge: the band's two branches lie 13 meV apart. The edge lies 0.016 Å⁻¹ from X, where time reversal makes them meet, and 3.1 meV higher than the band there. Near X they part by 2αk, with a linear coefficient α of 0.39 eV Å along [1 0 0], 0.18 along [0 1 0], and next to nothing at right angles to both. The spins circle round the point at right angles to k, in Rashba's pattern. Their component along any one axis makes up at most 82% of their squared length, with each direction of k weighted by its splitting squared. By the same measure, Rashba's pattern makes up 89%. The points that are equivalent to it, or nearly, have other axes, and over them all the share is 50%.", "Spins at the conduction edge: the band's two branches lie within 1 meV of each other. Near Γ they have no splitting that is linear in k, or one with a coefficient under 0.05 eV Å.", "The remaining notes are on the crystal's structure and ground state.", "Another structure of this formula, one from the Materials Project in space group P4mm too but with its atoms arranged differently, lies 16 meV per atom below the crystal."]}, "run_times": {"this_property": ["r²SCAN+SOC single point with band energies (10 atoms, 64 k-points, with a search for the band edges over many further k-points): 20 s on 16 vCPUs (AMD EPYC)."]}}